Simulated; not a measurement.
{"formula": "La3YIr8", "space_group": "R3m", "property": "vacancy", "of": {"defect": "La vacancy", "site": ["La", "3a", 0, 0, 0.4999], "charge": 0}, "method": {"name": "r²SCAN supercell, relaxed in a fixed cell", "program": "dft", "known_error": "In 25 pure metals the vacancy's energy was 0.3 eV from the measured one on average and up to 1.1 eV off; no alloy or metallic compound was checked, and of magnetic compounds only two oxides, whose O vacancies were 0.3 and 0.9 eV too high."}, "notes": ["It is in a supercell of 48 atoms that repeats every 10.8 Å.", "In the compound the chemical potential of La is at most its element's, and wherever it is lower, the vacancy costs less by as much.", "An element's sites are numbered in the order in which the structure lists them.", "The values leave out spin–orbit coupling."], "caution": "The crystal's structure or ground state is in some doubt; see the notes after the results.", "values": {"formation_energy_with_its_atom_put_in_its_element_eV": 3.09, "the_same_with_no_atom_moved_eV": 4.25, "element_as": "double hcp La (space group P6_3/mmc)", "change_of_net_moment_muB": 0.0}, "structure": {"cell": {"a": 5.419, "c": 26.556}, "sites": [["La", "3a", 0, 0, 0], ["La", "3a", 0, 0, 0.125], ["La", "3a", 0, 0, 0.4999], ["Y", "3a", 0, 0, 0.625], ["Ir", "3a", 0, 0, 0.3122], ["Ir", "3a", 0, 0, 0.8124], ["Ir", "9b", 0.1663, 0.8337, 0.8971], ["Ir", "9b", 0.1673, 0.8327, 0.3945]], "relaxed_in": "r²SCAN", "starting_structure": "a calculated one from the Alexandria database"}, "ground_state": {"method": "r²SCAN", "program": "dft", "energy_above_hull_meV_per_atom": 15, "magnetic_order": "none"}, "notes_on_the_results": {"notes": ["Of the sites that DFT relaxed, the cheapest is La3. The energy with no atom moved is rough, since it adds the gain by relaxing as found on the relaxation's coarser k-points.", "Relaxing moves the nearest atoms: 12 Ir by 0.05 Å outwards on average; 3 La by 0.42 Å inwards; 1 Y by 0.50 Å inwards.", "The final run's finer k-points raised the vacancy's energy by 0.31 eV, which is included. A learned potential (PET-OMat) gave DFT its first guesses, and found no other low minimum by pushing the atoms around this vacancy. From the undistorted crystal, DFT reached the same energy. Also relaxed: La2, 0.02 eV higher (its largest move is La's 0.43 Å); La1, 0.16 eV higher (its largest move is Y's 0.48 Å). Part of that comparison is only on the relaxation's coarser k-points.", "The remaining notes are on the crystal's structure and ground state.", "Spin–orbit coupling takes the ground state's density of states at the Fermi level from 0.35 to 0.59 per eV per atom. So large a change may come from a sharp peak, and is then unreliable."]}, "run_times": {"this_property": ["The learned potential PET-OMat, relaxations of a supercell with a vacancy (47 atoms, 3 defect positions): 37 s on 16 vCPUs (AMD EPYC).", "r²SCAN relaxation in a fixed cell, 7 runs (16 k-points): from 22 s (47 atoms, 5 steps) to 50 s (47 atoms, 7 steps) on 16 vCPUs, summing to 4.1 min.", "r²SCAN single point, 15 runs: from 17 s (12 atoms, 784 k-points) to 89 s (47 atoms, 196 k-points) on 16 vCPUs (AMD EPYC), summing to 8.9 min.", "r²SCAN single point, 4 runs: from 9 s (12 atoms, 64 k-points) to 43 s (47 atoms, 16 k-points) on 4 vCPUs (Intel Xeon), summing to 2.2 min.", "Together these used 3.8 vCPU-hours.", "Its runs, timed or not, include those on the perfect crystal, but not any shared ones behind its element's energy."]}}